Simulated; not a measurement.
{"formula": "Pd14InBi", "space_group": "P4/mmm", "property": "relaxed structure and formation energy", "method": {"name": "r²SCAN", "program": "our DFT code", "known_error": "On alloys and other crystals with few anions or none in our tests, it missed measured formation enthalpies by 0.05 eV per atom and volumes by 1.5% on average. Its competing phases and elements may have used any of our builds. Put on one zero, their energies agreed within 0.13 meV per atom in nine of ten, but about one magnetic run in fifty ended in another state."}, "notes": ["A learned potential took the relaxation's first steps, and DFT finished it. No distortion of lower symmetry was looked for, except any that an order of spins or orbitals brings, so the crystal may be unstable against one.", "The values with spin–orbit coupling rest on a further run, with no atom moved. All the others leave it out. In our tests on six compounds, our DFT code and VASP differed by 0.01 eV per atom on average in the coupling's effect on the formation energy.", "The hull is built from a list of measured and predicted phases of these elements, in the same method. Most of those were relaxed by a learned potential and then loosely by DFT, which in a few left the potential's cell as it was.", "In our tests the cohesive energies of 22 transition metals missed by 0.4 eV per atom on average, and a compound carries its elements' errors in proportion.", "Without spin–orbit coupling, which lowers free atoms of Tl, Pb, Bi and Po, the cohesive energy is too high.", "The states at the Fermi level are averaged over about 0.1 eV.", "A label such as Pd1 counts that element's sites, in the structure's order.", "The formation energy is relative to fcc Pd (ferromagnetic in r²SCAN, unlike the real metal; the moments lower that metal by about 10 meV per Pd atom), tetragonal In and rhombohedral Bi.", "Our list of phases has no other structure of this formula, so none was compared."], "values": {"formation_energy_eV_per_atom": -0.187, "energy_above_hull_meV_per_atom": 18, "cohesive_energy_eV_per_atom": 4.07, "band_gap_eV": 0.0, "states_at_fermi_level_per_eV_per_atom": 0.97, "unenhanced_sommerfeld_coefficient_mJ_per_K2_per_mol_of_atoms": 2.3, "density_g_per_cm3": 11.98, "volume_Å3_per_atom": 15.71, "magnetic_order": "none", "formation_energy_with_spin_orbit_eV_per_atom": -0.172, "band_gap_with_spin_orbit_eV": 0.0, "states_at_fermi_level_with_spin_orbit_per_eV_per_atom": 0.98, "dimensions_of_bonding": 3, "is_polar": false, "nearest_neighbours_Å": {"Pd–Pd": 2.76, "Pd–In": 2.81, "Pd–Bi": 2.83}, "neighbours": {"Pd1, Pd2 and Pd4": "12 Pd at 2.76 to 2.85 Å [cuboctahedron]", "Pd3": "8 Pd at 2.82 Å, 2 In at 2.85 Å and 2 Bi at 2.85 Å [cuboctahedron]", "Pd5": "10 Pd at 2.76 to 2.87 Å, 1 In at 2.81 Å and 1 Bi at 2.83 Å [cuboctahedron]", "In": "12 Pd (8 at 2.81 and 4 at 2.85 Å) [cuboctahedron]", "Bi": "12 Pd (8 at 2.83 and 4 at 2.85 Å) [cuboctahedron]"}, "lowest_mixture_of_other_formulas": [{"formula": "Pd8In", "space_group": "I4/mmm", "share_of_atoms": 0.492, "formation_energy_eV_per_atom": -0.231, "structure_is_from": "Alexandria"}, {"formula": "Pd13Bi2", "space_group": "P-1", "share_of_atoms": 0.469, "formation_energy_eV_per_atom": -0.161, "structure_is_from": "our own calculations"}, {"formula": "Pd4In", "space_group": "I4/m", "share_of_atoms": 0.039, "formation_energy_eV_per_atom": -0.414, "structure_is_from": "our own calculations"}], "energy_above_that_mixture_meV_per_atom": 18}, "structure": {"cell": {"a": 5.706, "c": 7.718}, "sites": [["Pd", "1a", 0, 0, 0], ["Pd", "1c", 0.5, 0.5, 0], ["Pd", "2e", 0, 0.5, 0.5], ["Pd", "2f", 0, 0.5, 0], ["Pd", "8r", 0.2484, 0.2484, 0.2455], ["In", "1b", 0, 0, 0.5], ["Bi", "1d", 0.5, 0.5, 0.5]], "relaxed_in": "r²SCAN", "before_relaxation": {"source": "a calculated one from the Alexandria database", "space_group": "P4/mmm", "cell": {"a": 5.772, "c": 7.774}, "sites": [["Pd", "1a", 0, 0, 0], ["Pd", "1c", 0.5, 0.5, 0], ["Pd", "2e", 0, 0.5, 0.5], ["Pd", "2f", 0, 0.5, 0], ["Pd", "8r", 0.2484, 0.2484, 0.2456], ["In", "1b", 0, 0, 0.5], ["Bi", "1d", 0.5, 0.5, 0.5]]}}, "notes_on_the_results": {"notes": ["The relaxed crystal is itself among the listed phases, one from Alexandria.", "No lower state came from starting with parallel or opposed spins."]}, "run_times": {"relaxation_and_ground_state": ["The learned potential PET-MAD, first guess at the structure, which DFT may not use (16 atoms): 12 s on 4 vCPUs (AMD EPYC).", "Our DFT code, r²SCAN single point, 14 runs (16 atoms): from 20 s (150 k-points, light settings) to 64 s (150 k-points, spin-polarised, light settings) on 4 vCPUs (Intel Xeon), summing to 8.3 min.", "Our DFT code, r²SCAN single point, 7 runs: from 7 s (16 atoms, 150 k-points, spin-polarised, light settings) to 54 s (32 atoms, 75 k-points, spin-polarised, light settings) on 16 vCPUs, summing to 3.1 min.", "Our DFT code, r²SCAN relaxation, 2 runs (16 atoms): 13 s (150 k-points, 5 steps) and 44 s (864 k-points, 4 steps) on 16 vCPUs (Intel Xeon).", "Our DFT code, r²SCAN single point with band energies (16 atoms, 245 k-points, bands at 90 k-points): 23 s on 16 vCPUs (Intel Xeon).", "Our DFT code, r²SCAN single point with density of states (16 atoms, 72 k-points, 576-point k-mesh for the density of states): 15 s on 16 vCPUs (Intel Xeon).", "Our DFT code, r²SCAN+SOC single point with density of states (16 atoms, 72 k-points, 576-point k-mesh for the density of states): 70 s on 16 vCPUs (Intel Xeon).", "Together these used 2.1 vCPU-hours."]}}